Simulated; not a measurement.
{"formula": "Y2NiRhO6", "space_group": "P2_1/c", "property": "Bader charges", "method": {"name": "r²SCAN+U (U = 2.4 eV on Ni), with Bader's analysis of the density", "program": "our DFT code", "known_error": "In our tests on over 100 crystals, our DFT code's and VASP's mean charges of an element differed by 0.01 e in the median, and by about 0.3 e at most, in perchlorates, where our DFT code's match a calculation with all the electrons."}, "notes": ["A Bader charge is not an oxidation state: in a salt it's usually smaller, and in an alloy it also counts how the atoms share the space.", "Our own script averages the atoms' charges, and gives any maximum of the density on a bond between two like atoms of a non-metal or metalloid to those atoms.", "Electrons between the atoms, as in an electride, count as an atom's unless the density has a maximum there.", "The remaining notes are on the crystal's structure and ground state.", "r²SCAN+U can choose the wrong magnetic order, or give one to a crystal that really has none."], "caution": "The crystal's structure or ground state is in some doubt; see the notes after the results.", "values": {"mean_charges_e": {"Y": 2.25, "Ni": 1.33, "Rh": 1.54, "O": -1.23}, "mean_basin_volumes_Å3": {"Y": 11.9, "Ni": 8.3, "Rh": 10.7, "O": 11.6}}, "structure": {"cell": {"a": 5.267, "b": 5.665, "c": 9.142, "beta": 124.45}, "sites": [["Y", "4e", 0.2217, 0.0787, 0.7476], ["Ni", "2a", 0, 0, 0], ["Rh", "2d", 0.5, 0, 0.5], ["O", "4e", 0.1252, 0.1923, 0.4406], ["O", "4e", 0.2603, 0.7, 0.4396], ["O", "4e", 0.3729, 0.0414, 0.2523]], "relaxed_in": "r²SCAN+U (U = 2.4 eV on Ni)", "starting_structure": "a calculated one from the Alexandria database"}, "ground_state": {"method": "r²SCAN+U", "program": "our DFT code", "energy_above_hull_meV_per_atom": 16, "magnetic_order": "ferrimagnetic", "kind_of_order_is_decided_in_this_method": false}, "notes_on_the_results": {"notes": ["The remaining notes are on the crystal's structure and ground state.", "The magnetic order is undecided, since the lowest states are too close to rank with confidence.", "Against the structure on which the magnetic orders were first compared, the lowest one's relaxation strains the crystal by up to 1.4% and shifts atoms by up to 0.04 Å.", "The crystal comes out as a metal with its U, which suits insulators: a U favours moments, and an order of charges or orbitals that would open a gap can be missed.", "The ground state leaves out spin–orbit coupling, which is strong on Rh, and can change or remove the moments, and with them the order and any gap."]}, "run_times": {"this_property": ["Our DFT code, r²SCAN+U single point with Bader charges (20 atoms, 480 k-points, spin-polarised): 94 s on 16 vCPUs (AMD EPYC)."]}}